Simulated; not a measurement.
{"formula": "CoZnSb", "space_group": "F-43m", "property": "plasma frequency and Fermi velocity", "method": {"name": "r²SCAN", "program": "Our DFT code and BoltzTraP2 26.3.1", "known_error": "In our tests on 28 metals, its plasma frequencies missed the measured ones by 13% in the median and were mostly too high, most of all in the magnets Fe and FeSn, at 1.7 and 2.6 times the measured."}, "notes": ["BoltzTraP2 interpolated the bands from 145 irreducible k-points. The sums over the Fermi surface are at 300 K, without spin–orbit coupling. The plasma frequency is Drude's, unscreened. All electrons are taken to have one mean free path λ, which isn't calculated. Correlations that make electrons heavier are left out.", "The remaining notes are on the crystal's structure and ground state.", "r²SCAN puts the magnetic metals Cr, Fe and Co too low in energy beside many of their compounds, so one that has been made can seem unstable, most of all where that element is among its competing phases."], "values": {"plasma_frequency_eV": 6.18, "rms_fermi_velocity_1e5_m_per_s": 5.96, "resistivity_times_mean_free_path_1e-16_ohm_m2": 7.83}, "structure": {"cell": {"a": 5.845}, "sites": [["Co", "4a", 0, 0, 0], ["Zn", "4c", 0.25, 0.25, 0.25], ["Sb", "4d", 0.75, 0.75, 0.75]], "relaxed_in": "r²SCAN", "starting_structure": "a calculated one from the Open Quantum Materials Database"}, "ground_state": {"method": "r²SCAN", "program": "our DFT code", "energy_above_hull_meV_per_atom": 113, "magnetic_order": "none"}, "repeats": [{"of": "a sum over the Fermi surface", "report": ["Fermi surface at 300 K, on the structure that our DFT code relaxed, by BoltzTraP2 on VASP's bands in r²SCAN without spin–orbit coupling.", "The plasma frequency is 6.17 eV in all directions. The root-mean-square velocity is 5.94 × 10⁵ m/s. On its own k-mesh and at 300 K, this sum has 0.69 states per eV and atom at the Fermi level.", "With one mean free path for all electrons, the resistivity times that path is 7.83 × 10⁻¹⁶ Ω m² in all directions.", "Each run chooses its own uniform k-mesh, which here has 4,096 points, so part of any difference from another run may be the mesh's."], "run_times": {"this_calculation": ["BoltzTraP2, band interpolation and Boltzmann transport, 2 runs (3 atoms, 3 bands): 9 s (56 irreducible k-points) and 9 s (145 irreducible k-points) on 4 vCPUs (Intel Xeon)."]}}], "notes_on_the_results": {"notes": ["On their own k-mesh, these sums have 0.69 states per eV and atom at the Fermi level."]}, "run_times": {"this_property": ["Our DFT code, r²SCAN single point with band energies, 3 runs (3 atoms, 1,024 k-points): from 6 s (bands at 56 k-points) to 11 s (bands at 320 k-points) on 4 vCPUs (AMD EPYC), summing to 25 s.", "BoltzTraP2, band interpolation and Boltzmann transport, 2 runs (3 atoms, 3 bands): 8 s (56 irreducible k-points) and 9 s (145 irreducible k-points) on 4 vCPUs (Intel Xeon).", "Together these used 2.8 vCPU-minutes."]}}